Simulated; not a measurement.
{"formula": "Pt3Se2", "space_group": "R32", "property": "band gap", "method": {"name": "HSE06, without phonons or spin–orbit coupling, but for the values that name the coupling", "program": "dft", "known_error": "In our tests HSE06 closed several narrow gaps, of up to 0.3 eV, and an optical one of 0.75 eV. A zero can also be false where the real crystal has a lower symmetry."}, "notes": ["The calculation keeps the crystal's symmetry, so it could miss a gap that needs orbitals or charges to order, or atoms to pair."], "values": {"band_gap_eV": 0.0, "band_gap_with_spin_orbit_eV": 0.0}, "structure": {"cell": {"a": 6.442, "c": 7.856}, "sites": [["Pt", "9d", 0.2488, 0, 0], ["Se", "6c", 0, 0, 0.2644]], "relaxed_in": "r²SCAN", "starting_structure": "a calculated one from the Alexandria database"}, "ground_state": {"method": "r²SCAN", "program": "dft", "energy_above_hull_meV_per_atom": 242, "band_gap_eV": 0.0, "band_gap_with_spin_orbit_eV": 0.0, "magnetic_order": "none"}, "notes_on_the_results": {"notes": ["When HSE06 is made self-consistent with spin–orbit coupling, there is still no gap."]}, "run_times": {"this_property": ["HSE06 single point with band energies (5 atoms, 175 k-points, bands at 7 k-points): 39 s on 16 vCPUs (AMD EPYC).", "HSE06 single point (5 atoms, 175 k-points): 15 s on 16 vCPUs (AMD EPYC).", "r²SCAN+SOC single point with band energies (5 atoms, 250 k-points, with a search for the band edges over many further k-points): 10 s on 16 vCPUs (AMD EPYC).", "HSE06+SOC single point with band energies (5 atoms, 175 k-points, bands at 4 k-points): 5.4 min on 16 vCPUs (AMD EPYC).", "Together these used 1.7 vCPU-hours."]}}